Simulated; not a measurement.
{"formula": "Na6BaHg2", "space_group": "P4/mmm", "property": "electric field gradients and quadrupole couplings", "method": {"name": "r²SCAN", "program": "dft", "known_error": "These runs use's own PAW data, which differ from the ground state's."}, "notes": ["The gradients are for atoms at rest. Vzz is the tensor's principal value of largest size. A coupling is the size of eQVzz/h, for the isotope's tabulated quadrupole moment Q (Stone, IAEA, INDC(NDS)-0833, 2021). A site's number counts its element's sites in the structure's order.", "Spin–orbit coupling is left out, which can move the gradients at and beside Hg. In our tests it moved some heavy elements' by next to nothing, and Bi's in Bi₂Se₃ by over half.", "We haven't compared a gradient at Hg with measurement, so the known error doesn't cover it."], "values": {"sites": {"Na1": {"Vzz_1e21_V_per_m2": -0.12, "asymmetry": 0.0, "isotope": "23Na", "quadrupole_coupling_size_MHz": 0.309, "highest_NQR_line_MHz": 0.154}, "Na2": {"Vzz_1e21_V_per_m2": -0.06, "asymmetry": 0.0, "isotope": "23Na", "quadrupole_coupling_size_MHz": 0.16, "highest_NQR_line_MHz": 0.08}, "Na3": {"Vzz_1e21_V_per_m2": 0.44, "asymmetry": 0.27, "isotope": "23Na", "quadrupole_coupling_size_MHz": 1.11, "highest_NQR_line_MHz": 0.564}, "Ba": {"Vzz_1e21_V_per_m2": 3.16, "asymmetry": 0.0, "isotope": "137Ba", "quadrupole_coupling_size_MHz": 18.0, "highest_NQR_line_MHz": 9.0}, "Hg": {"Vzz_1e21_V_per_m2": -10.7, "asymmetry": 0.0, "Vzz_axis": "along c (towards a neighbouring Hg)", "isotope": "201Hg", "quadrupole_coupling_size_MHz": 100.0, "highest_NQR_line_MHz": 50.0}}}, "structure": {"cell": {"a": 4.854, "c": 13.052}, "sites": [["Na", "1a", 0, 0, 0], ["Na", "1c", 0.5, 0.5, 0], ["Na", "4i", 0, 0.5, 0.2294], ["Ba", "1b", 0, 0, 0.5], ["Hg", "2h", 0.5, 0.5, 0.3852]], "relaxed_in": "r²SCAN", "starting_structure": "a calculated one from the Alexandria database"}, "ground_state": {"method": "r²SCAN", "program": "dft", "energy_above_hull_meV_per_atom": 19, "magnetic_order": "none"}, "notes_on_the_results": {"notes": ["At Na1, Na2, Na3 and Ba, a coarser mesh of k-points may change the gradient by up to a quarter, or by 0.04 × 10²¹ V/m² where it is small."]}, "run_times": {"this_property": ["r²SCAN single point with electric field gradients (9 atoms, 1,296 k-points): 39 s on 4 vCPUs (Intel Xeon).", "r²SCAN single point with electric field gradients on a coarser k-mesh as a check (9 atoms, 600 k-points): 49 s on 4 vCPUs (Intel Xeon).", "Together these used 5.9 vCPU-minutes."]}}